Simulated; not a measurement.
{"series": "About 7.5 foreign atoms per nm² between two crystals of Ti-terminated C49 TiSi2(010)", "what_changes": "their element", "about": "These values are gathered from the members' own records, and the series may have further members that aren't given here. A pair of members is compared in the methods that have both. The methods disagree on it if two put it in opposite orders, each by more than any stated margin, and it's otherwise too close to tell if one is within that margin. Signs are counted likewise. A percentage is null where the mean size is within the margin. Agreement between methods doesn't show that they're right.", "quantities": [{"quantity": "the specific resistance at 300 K, in fΩ m²", "methods_and_checks": ["Landauer transmission at zero bias between perfect leads, by plane-wave DFT, with every method on one structure. The value is 1/G − (1/G₁ + 1/G₂)/2, where G₁ and G₂ are the ballistic conductances of the two leads alone. A join with foreign atoms is in the lowest form that was found with the conductors' faces free to rearrange, and not as a process would leave it. Leads of one conductor are aligned or twinned, so their clean join has no ordinary grain boundary and little or no resistance, whereas two conductors' has its own. Its values can differ twofold between nearly tied forms, or between repeats. This method missed its lab check. On sharp joins of 27 pairs of elemental metals, the main method differed from the resistances measured in cold, mostly sputtered multilayers by a factor of 1.8 on average, with 16 too high, and several off by over threefold. A magnet counted by a quarter of the sum of its two spins' resistances. Without the 4 pairs that mix most in those samples the mean factor was 1.6. Where two pairs' measurements differ by over 75%, it ordered them rightly 83% of the time. Through a layer of h-BN it was many orders of magnitude under the one measurement, whose transferred sheet may not have been in clean contact. We found no usable measurement for a conducting liner, a residue or a compound's join."], "members": [{"member": "Cl", "note": "It has 8.0 per nm². From the bottom up, the repeat's layers of atoms around the Cl are 5 Si + 5 Ti / 5 Cl + 1 Ti / 2 Si / 10 Si, with 2.5, 2.4 and 1.6 Å between their mean heights. The plane there that the fewest bonds between the leads' atoms cross has 4% as many as in the lower crystal, counting a bond as fading from 2.66 to 2.97 Å. In LAK: the sum over k-points may be over 5% off. Other forms, in r²SCAN: 154 (0.04 J/m² higher) and 147 (0.04 J/m² higher).", "r²SCAN": 153.0, "PBEsol": 116.0, "LAK": 171.0}, {"member": "F", "note": "It has 8.0 per nm². From the bottom up, the repeat's layers of atoms around the F are 5 Si / 5 Si + 4 Ti (over 0.7 Å) / 3 F + 3 Si / 4 Ti + 3 Si + 2 F (over 0.8 Å) / 10 Si, with 1.8, 2.1, 1.8 and 2.2 Å between their mean heights. The plane there that the fewest bonds between the leads' atoms cross has 28% as many as in the lower crystal, counting a bond as fading from 2.66 to 2.97 Å. Other forms, in r²SCAN: 13.5 (0.02 J/m² higher) and 14.1 (0.02 J/m² higher).", "r²SCAN": 16.0, "PBEsol": 14.9, "LAK": 16.4}, {"member": "O", "note": "It has 8.0 per nm². From the bottom up, the repeat's layers of atoms around the O are 5 Ti / 5 Si / 5 Si + 1 Ti (over 0.6 Å) / 5 O + 5 Ti + 2 Si (over 1.2 Å) / 10 Si, with 0.7, 1.6, 1.9 and 2.5 Å between their mean heights. The plane there that the fewest bonds between the leads' atoms cross has 28% as many as in the lower crystal, counting a bond as fading from 2.66 to 2.97 Å. In r²SCAN, PBEsol and LAK: a crystal's potential in the slab strays from its bulk's by over 0.15 eV somewhere, so the slab may be too short. Other forms, in r²SCAN: 13 (0.00 J/m² higher) and 13.5 (0.02 J/m² higher).", "r²SCAN": 12.3, "PBEsol": 11.4, "LAK": 12.3}], "agreement": {"margin": 0.02, "all methods": {"on_each_member's_sign": {"agree": 3, "disagree": 0}, "on_each_pair's_order": {"agree": 3, "disagree": 0}}, "PBEsol against r²SCAN": {"on_each_member's_sign": {"agree": 3, "disagree": 0}, "on_each_pair's_order": {"agree": 3, "disagree": 0}, "mean_difference": -13.0, "mean_absolute_difference_as_percent_of_the_mean_size": 21.5, "mean_absolute_difference_in_changes_between_members_as_percent_of_their_mean_size": 25.7}, "LAK against r²SCAN": {"on_each_member's_sign": {"agree": 3, "disagree": 0}, "on_each_pair's_order": {"agree": 3, "disagree": 0}, "mean_difference": 6.13, "mean_absolute_difference_as_percent_of_the_mean_size": 10.1, "mean_absolute_difference_in_changes_between_members_as_percent_of_their_mean_size": 12.8}}}, {"quantity": "the least work of separation that was found, with the foreign atoms free to take either face, in J/m²", "methods_and_checks": ["Plane-wave DFT, at 0 K, with the other methods as single points. A join with foreign atoms is in the lowest form that was found with the conductors' faces free to rearrange, and not as a process would leave it. Leads of one conductor are aligned or twinned, so their clean join has no ordinary grain boundary and little or no resistance, whereas two conductors' has its own. Its values can differ twofold between nearly tied forms, or between repeats. The work of separation is the least that was found for a cut at the join, with the foreign atoms free to take any place on either face, so a fast crack may need more. The leads' atoms only relax after each such move, though that can rebuild a face. None comes from or goes to the bulk on parting, so the faces keep any vacancies of the join. Works of adhesion missed our lab check, on 12 similar pairs, nearly all with Cu. Clean cells at 0 K differed from the measurements, most of which were made hot, by 99% of their size on average (10 too high)."], "members": [{"member": "Cl", "note": "It has 8.0 per nm². From the bottom up, the repeat's layers of atoms around the Cl are 5 Si + 5 Ti / 5 Cl + 1 Ti / 2 Si / 10 Si, with 2.5, 2.4 and 1.6 Å between their mean heights. The plane there that the fewest bonds between the leads' atoms cross has 4% as many as in the lower crystal, counting a bond as fading from 2.66 to 2.97 Å. A small or negative work, as in RPBE, is unsure, since these methods have no long-range dispersion and only r²SCAN relaxed the gap.", "r²SCAN": 0.21, "PBEsol": 0.23, "RPBE": 0.02}, {"member": "F", "note": "It has 8.0 per nm². From the bottom up, the repeat's layers of atoms around the F are 5 Si / 5 Si + 4 Ti (over 0.7 Å) / 3 F + 3 Si / 4 Ti + 3 Si + 2 F (over 0.8 Å) / 10 Si, with 1.8, 2.1, 1.8 and 2.2 Å between their mean heights. The plane there that the fewest bonds between the leads' atoms cross has 28% as many as in the lower crystal, counting a bond as fading from 2.66 to 2.97 Å. On parting, 1 Si of the leads moved by over 1 Å (up to 1.1), and the work includes whatever that rebuilding gains.", "r²SCAN": 0.96, "PBEsol": 1.06, "RPBE": 0.46}, {"member": "O", "note": "It has 8.0 per nm². From the bottom up, the repeat's layers of atoms around the O are 5 Ti / 5 Si / 5 Si + 1 Ti (over 0.6 Å) / 5 O + 5 Ti + 2 Si (over 1.2 Å) / 10 Si, with 0.7, 1.6, 1.9 and 2.5 Å between their mean heights. The plane there that the fewest bonds between the leads' atoms cross has 28% as many as in the lower crystal, counting a bond as fading from 2.66 to 2.97 Å. On parting, 1 Ti of the leads moved by over 1 Å (up to 2.0), and the work includes whatever that rebuilding gains.", "r²SCAN": 1.38, "PBEsol": 1.53, "RPBE": 0.87}], "agreement": {"margin": 0.05, "all methods": {"on_each_member's_sign": {"agree": 2, "disagree": 0, "too_close_to_tell": 1}, "on_each_pair's_order": {"agree": 3, "disagree": 0}}, "PBEsol against r²SCAN": {"on_each_member's_sign": {"agree": 3, "disagree": 0}, "on_each_pair's_order": {"agree": 3, "disagree": 0}, "mean_difference": 0.09, "mean_absolute_difference_as_percent_of_the_mean_size": 10.6, "mean_absolute_difference_in_changes_between_members_as_percent_of_their_mean_size": 11.1}, "RPBE against r²SCAN": {"on_each_member's_sign": {"agree": 2, "disagree": 0, "too_close_to_tell": 1}, "on_each_pair's_order": {"agree": 3, "disagree": 0}, "mean_difference": -0.4, "mean_absolute_difference_as_percent_of_the_mean_size": 47.1, "mean_absolute_difference_in_changes_between_members_as_percent_of_their_mean_size": 27.4}}}]}